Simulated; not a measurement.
{"series": "exchange with a surface group, as the crystal changes (reaction: AsH₃(g) + H* → AsH₂* + H₂(g); face: (110); cover of the other sites: H)", "what_changes": "the crystal", "about": "These values are gathered from the members' own records, and the series may have further members that aren't given here. A pair of members is compared in the methods that have both. The methods disagree on it if two put it in opposite orders, each by more than any stated margin, and it's otherwise too close to tell if one is within that margin. Signs are counted likewise. A percentage is null where the mean size is within the margin. Agreement between methods doesn't show that they're right.", "quantities": [{"quantity": "the barrier from the lowest earlier minimum on the surface to the saddle, in eV", "methods_and_checks": ["Plane-wave PAW DFT on slabs in the DFT code, with no zero-point terms. A learned potential proposed the structures, r²SCAN+rVV10 converged them, and any other method is a single point on those. This sort of step hasn't been checked against measurements. Where 17 of our saddles' energies from the gas were set against experiments, mostly for small molecules on silicon and metals, r²SCAN+rVV10 was off by 0.38 eV on average (70% of their mean size), and too low in 16. On the same structures the error was 0.30 eV (55%) in rev-vdW-DF2, 0.28 eV (51%) in RPBE. RPBE has no dispersion term, so can put a state that dispersion binds, as it does a large adsorbed molecule, far too high. The methods' agreement is therefore also counted without it. A value “on a cluster” is a hybrid's on the slab, corrected to the named method on a cluster that is cut from it, and so isn't independent of that hybrid's."], "members": [{"member": "Ge, at a surface Ge atom", "r²SCAN+rVV10": 1.88, "CCSD(T) on a cluster": 2.26, "HSE06-D3(BJ)": 1.92, "rev-vdW-DF2": 1.67, "RPBE": 1.87, "ωB97M-V": 2.33}, {"member": "Si, at a surface Si atom", "r²SCAN+rVV10": 2.07, "CCSD(T) on a cluster": 2.43, "HSE06-D3(BJ)": 2.07, "rev-vdW-DF2": 1.92, "RPBE": 2.14, "ωB97M-V": 2.46}], "agreement": {"margin": 0.03, "all methods but CCSD(T) on a cluster and RPBE": {"on_each_member's_sign": {"agree": 2, "disagree": 0}, "on_each_pair's_order": {"agree": 1, "disagree": 0}}, "all methods": {"on_each_member's_sign": {"agree": 2, "disagree": 0}, "on_each_pair's_order": {"agree": 1, "disagree": 0}}, "HSE06-D3(BJ) against r²SCAN+rVV10": {"on_each_member's_sign": {"agree": 2, "disagree": 0}, "on_each_pair's_order": {"agree": 1, "disagree": 0}, "mean_difference": 0.02, "mean_absolute_difference_as_percent_of_the_mean_size": 1.0, "mean_absolute_difference_in_changes_between_members_as_percent_of_their_mean_size": 21.1}, "rev-vdW-DF2 against r²SCAN+rVV10": {"on_each_member's_sign": {"agree": 2, "disagree": 0}, "on_each_pair's_order": {"agree": 1, "disagree": 0}, "mean_difference": -0.18, "mean_absolute_difference_as_percent_of_the_mean_size": 9.1, "mean_absolute_difference_in_changes_between_members_as_percent_of_their_mean_size": 31.6}, "ωB97M-V against r²SCAN+rVV10": {"on_each_member's_sign": {"agree": 2, "disagree": 0}, "on_each_pair's_order": {"agree": 1, "disagree": 0}, "mean_difference": 0.42, "mean_absolute_difference_as_percent_of_the_mean_size": 21.3, "mean_absolute_difference_in_changes_between_members_as_percent_of_their_mean_size": 31.6}, "CCSD(T) on a cluster against r²SCAN+rVV10": {"on_each_member's_sign": {"agree": 2, "disagree": 0}, "on_each_pair's_order": {"agree": 1, "disagree": 0}, "mean_difference": 0.37, "mean_absolute_difference_as_percent_of_the_mean_size": 18.7, "mean_absolute_difference_in_changes_between_members_as_percent_of_their_mean_size": 10.5}, "RPBE against r²SCAN+rVV10": {"on_each_member's_sign": {"agree": 2, "disagree": 0}, "on_each_pair's_order": {"agree": 1, "disagree": 0}, "mean_difference": 0.03, "mean_absolute_difference_as_percent_of_the_mean_size": 2.0, "mean_absolute_difference_in_changes_between_members_as_percent_of_their_mean_size": 42.1}}}, {"quantity": "the largest rise on the whole way from the reactants to the products, any desorption included, in eV", "methods_and_checks": ["Plane-wave PAW DFT on slabs in the DFT code, with no zero-point terms. A learned potential proposed the structures, r²SCAN+rVV10 converged them, and any other method is a single point on those. This sort of step hasn't been checked against measurements. Where 17 of our saddles' energies from the gas were set against experiments, mostly for small molecules on silicon and metals, r²SCAN+rVV10 was off by 0.38 eV on average (70% of their mean size), and too low in 16. On the same structures the error was 0.30 eV (55%) in rev-vdW-DF2, 0.28 eV (51%) in RPBE. RPBE has no dispersion term, so can put a state that dispersion binds, as it does a large adsorbed molecule, far too high. The methods' agreement is therefore also counted without it. A value “on a cluster” is a hybrid's on the slab, corrected to the named method on a cluster that is cut from it, and so isn't independent of that hybrid's."], "members": [{"member": "Ge, at a surface Ge atom", "r²SCAN+rVV10": 1.88, "CCSD(T) on a cluster": 2.26, "HSE06-D3(BJ)": 1.92, "rev-vdW-DF2": 1.67, "RPBE": 1.95, "ωB97M-V": 2.33}, {"member": "Si, at a surface Si atom", "r²SCAN+rVV10": 2.07, "CCSD(T) on a cluster": 2.43, "HSE06-D3(BJ)": 2.07, "rev-vdW-DF2": 1.92, "RPBE": 2.22, "ωB97M-V": 2.46}], "agreement": {"margin": 0.03, "all methods but CCSD(T) on a cluster and RPBE": {"on_each_member's_sign": {"agree": 2, "disagree": 0}, "on_each_pair's_order": {"agree": 1, "disagree": 0}}, "all methods": {"on_each_member's_sign": {"agree": 2, "disagree": 0}, "on_each_pair's_order": {"agree": 1, "disagree": 0}}, "HSE06-D3(BJ) against r²SCAN+rVV10": {"on_each_member's_sign": {"agree": 2, "disagree": 0}, "on_each_pair's_order": {"agree": 1, "disagree": 0}, "mean_difference": 0.02, "mean_absolute_difference_as_percent_of_the_mean_size": 1.0, "mean_absolute_difference_in_changes_between_members_as_percent_of_their_mean_size": 21.1}, "rev-vdW-DF2 against r²SCAN+rVV10": {"on_each_member's_sign": {"agree": 2, "disagree": 0}, "on_each_pair's_order": {"agree": 1, "disagree": 0}, "mean_difference": -0.18, "mean_absolute_difference_as_percent_of_the_mean_size": 9.1, "mean_absolute_difference_in_changes_between_members_as_percent_of_their_mean_size": 31.6}, "ωB97M-V against r²SCAN+rVV10": {"on_each_member's_sign": {"agree": 2, "disagree": 0}, "on_each_pair's_order": {"agree": 1, "disagree": 0}, "mean_difference": 0.42, "mean_absolute_difference_as_percent_of_the_mean_size": 21.3, "mean_absolute_difference_in_changes_between_members_as_percent_of_their_mean_size": 31.6}, "CCSD(T) on a cluster against r²SCAN+rVV10": {"on_each_member's_sign": {"agree": 2, "disagree": 0}, "on_each_pair's_order": {"agree": 1, "disagree": 0}, "mean_difference": 0.37, "mean_absolute_difference_as_percent_of_the_mean_size": 18.7, "mean_absolute_difference_in_changes_between_members_as_percent_of_their_mean_size": 10.5}, "RPBE against r²SCAN+rVV10": {"on_each_member's_sign": {"agree": 2, "disagree": 0}, "on_each_pair's_order": {"agree": 1, "disagree": 0}, "mean_difference": 0.11, "mean_absolute_difference_as_percent_of_the_mean_size": 5.6, "mean_absolute_difference_in_changes_between_members_as_percent_of_their_mean_size": 42.1}}}, {"quantity": "the saddle's energy from the gas, in eV", "methods_and_checks": ["Plane-wave PAW DFT on slabs in the DFT code, with no zero-point terms. A learned potential proposed the structures, r²SCAN+rVV10 converged them, and any other method is a single point on those. This sort of step hasn't been checked against measurements. Where 17 of our saddles' energies from the gas were set against experiments, mostly for small molecules on silicon and metals, r²SCAN+rVV10 was off by 0.38 eV on average (70% of their mean size), and too low in 16. On the same structures the error was 0.30 eV (55%) in rev-vdW-DF2, 0.28 eV (51%) in RPBE. RPBE has no dispersion term, so can put a state that dispersion binds, as it does a large adsorbed molecule, far too high. The methods' agreement is therefore also counted without it. A value “on a cluster” is a hybrid's on the slab, corrected to the named method on a cluster that is cut from it, and so isn't independent of that hybrid's."], "members": [{"member": "Ge, at a surface Ge atom", "r²SCAN+rVV10": 1.73, "CCSD(T) on a cluster": 2.07, "HSE06-D3(BJ)": 1.7, "rev-vdW-DF2": 1.53, "RPBE": 1.95, "ωB97M-V": 2.15}, {"member": "Si, at a surface Si atom", "r²SCAN+rVV10": 1.92, "CCSD(T) on a cluster": 2.24, "HSE06-D3(BJ)": 1.86, "rev-vdW-DF2": 1.77, "RPBE": 2.22, "ωB97M-V": 2.27}], "agreement": {"margin": 0.03, "all methods but CCSD(T) on a cluster and RPBE": {"on_each_member's_sign": {"agree": 2, "disagree": 0}, "on_each_pair's_order": {"agree": 1, "disagree": 0}}, "all methods": {"on_each_member's_sign": {"agree": 2, "disagree": 0}, "on_each_pair's_order": {"agree": 1, "disagree": 0}}, "HSE06-D3(BJ) against r²SCAN+rVV10": {"on_each_member's_sign": {"agree": 2, "disagree": 0}, "on_each_pair's_order": {"agree": 1, "disagree": 0}, "mean_difference": -0.045, "mean_absolute_difference_as_percent_of_the_mean_size": 2.5, "mean_absolute_difference_in_changes_between_members_as_percent_of_their_mean_size": 15.8}, "rev-vdW-DF2 against r²SCAN+rVV10": {"on_each_member's_sign": {"agree": 2, "disagree": 0}, "on_each_pair's_order": {"agree": 1, "disagree": 0}, "mean_difference": -0.175, "mean_absolute_difference_as_percent_of_the_mean_size": 9.6, "mean_absolute_difference_in_changes_between_members_as_percent_of_their_mean_size": 26.3}, "ωB97M-V against r²SCAN+rVV10": {"on_each_member's_sign": {"agree": 2, "disagree": 0}, "on_each_pair's_order": {"agree": 1, "disagree": 0}, "mean_difference": 0.385, "mean_absolute_difference_as_percent_of_the_mean_size": 21.1, "mean_absolute_difference_in_changes_between_members_as_percent_of_their_mean_size": 36.8}, "CCSD(T) on a cluster against r²SCAN+rVV10": {"on_each_member's_sign": {"agree": 2, "disagree": 0}, "on_each_pair's_order": {"agree": 1, "disagree": 0}, "mean_difference": 0.33, "mean_absolute_difference_as_percent_of_the_mean_size": 18.1, "mean_absolute_difference_in_changes_between_members_as_percent_of_their_mean_size": 10.5}, "RPBE against r²SCAN+rVV10": {"on_each_member's_sign": {"agree": 2, "disagree": 0}, "on_each_pair's_order": {"agree": 1, "disagree": 0}, "mean_difference": 0.26, "mean_absolute_difference_as_percent_of_the_mean_size": 14.2, "mean_absolute_difference_in_changes_between_members_as_percent_of_their_mean_size": 42.1}}}, {"quantity": "the adsorption energy, in eV", "methods_and_checks": ["Plane-wave PAW DFT on slabs in the DFT code, with no zero-point terms. A learned potential proposed the structures, r²SCAN+rVV10 converged them, and any other method is a single point on those. This sort of step hasn't been checked against measurements. Where 17 of our saddles' energies from the gas were set against experiments, mostly for small molecules on silicon and metals, r²SCAN+rVV10 was off by 0.38 eV on average (70% of their mean size), and too low in 16. On the same structures the error was 0.30 eV (55%) in rev-vdW-DF2, 0.28 eV (51%) in RPBE. RPBE has no dispersion term, so can put a state that dispersion binds, as it does a large adsorbed molecule, far too high. The methods' agreement is therefore also counted without it. A value “on a cluster” is a hybrid's on the slab, corrected to the named method on a cluster that is cut from it, and so isn't independent of that hybrid's."], "members": [{"member": "Ge, at a surface Ge atom", "r²SCAN+rVV10": -0.15, "CCSD(T) on a cluster": -0.18, "HSE06-D3(BJ)": -0.22, "rev-vdW-DF2": -0.14, "RPBE": 0.07, "ωB97M-V": -0.18}, {"member": "Si, at a surface Si atom", "r²SCAN+rVV10": -0.15, "CCSD(T) on a cluster": -0.18, "HSE06-D3(BJ)": -0.22, "rev-vdW-DF2": -0.15, "RPBE": 0.08, "ωB97M-V": -0.18}], "agreement": {"margin": 0.03, "all methods but CCSD(T) on a cluster and RPBE": {"on_each_member's_sign": {"agree": 2, "disagree": 0}, "on_each_pair's_order": {"agree": 0, "disagree": 0, "too_close_to_tell": 1}}, "all methods": {"on_each_member's_sign": {"agree": 0, "disagree": 2}, "on_each_pair's_order": {"agree": 0, "disagree": 0, "too_close_to_tell": 1}}, "HSE06-D3(BJ) against r²SCAN+rVV10": {"on_each_member's_sign": {"agree": 2, "disagree": 0}, "on_each_pair's_order": {"agree": 0, "disagree": 0, "too_close_to_tell": 1}, "mean_difference": -0.07, "mean_absolute_difference_as_percent_of_the_mean_size": 46.7, "mean_absolute_difference_in_changes_between_members_as_percent_of_their_mean_size": null}, "rev-vdW-DF2 against r²SCAN+rVV10": {"on_each_member's_sign": {"agree": 2, "disagree": 0}, "on_each_pair's_order": {"agree": 0, "disagree": 0, "too_close_to_tell": 1}, "mean_difference": 0.005, "mean_absolute_difference_as_percent_of_the_mean_size": 3.3, "mean_absolute_difference_in_changes_between_members_as_percent_of_their_mean_size": null}, "ωB97M-V against r²SCAN+rVV10": {"on_each_member's_sign": {"agree": 2, "disagree": 0}, "on_each_pair's_order": {"agree": 0, "disagree": 0, "too_close_to_tell": 1}, "mean_difference": -0.03, "mean_absolute_difference_as_percent_of_the_mean_size": 20.0, "mean_absolute_difference_in_changes_between_members_as_percent_of_their_mean_size": null}, "CCSD(T) on a cluster against r²SCAN+rVV10": {"on_each_member's_sign": {"agree": 2, "disagree": 0}, "on_each_pair's_order": {"agree": 0, "disagree": 0, "too_close_to_tell": 1}, "mean_difference": -0.03, "mean_absolute_difference_as_percent_of_the_mean_size": 20.0, "mean_absolute_difference_in_changes_between_members_as_percent_of_their_mean_size": null}, "RPBE against r²SCAN+rVV10": {"on_each_member's_sign": {"agree": 0, "disagree": 2}, "on_each_pair's_order": {"agree": 0, "disagree": 0, "too_close_to_tell": 1}, "mean_difference": 0.225, "mean_absolute_difference_as_percent_of_the_mean_size": 150.0, "mean_absolute_difference_in_changes_between_members_as_percent_of_their_mean_size": null}}}, {"quantity": "the reaction energy, in eV", "methods_and_checks": ["Plane-wave PAW DFT on slabs in the DFT code, with no zero-point terms. A learned potential proposed the structures, r²SCAN+rVV10 converged them, and any other method is a single point on those. This sort of step hasn't been checked against measurements. Where 17 of our saddles' energies from the gas were set against experiments, mostly for small molecules on silicon and metals, r²SCAN+rVV10 was off by 0.38 eV on average (70% of their mean size), and too low in 16. On the same structures the error was 0.30 eV (55%) in rev-vdW-DF2, 0.28 eV (51%) in RPBE. RPBE has no dispersion term, so can put a state that dispersion binds, as it does a large adsorbed molecule, far too high. The methods' agreement is therefore also counted without it. A value “on a cluster” is a hybrid's on the slab, corrected to the named method on a cluster that is cut from it, and so isn't independent of that hybrid's."], "members": [{"member": "Ge, at a surface Ge atom", "r²SCAN+rVV10": -0.49, "CCSD(T) on a cluster": -0.49, "HSE06-D3(BJ)": -0.6, "rev-vdW-DF2": -0.52, "RPBE": -0.19, "ωB97M-V": -0.44}, {"member": "Si, at a surface Si atom", "r²SCAN+rVV10": -0.36, "CCSD(T) on a cluster": -0.35, "HSE06-D3(BJ)": -0.49, "rev-vdW-DF2": -0.38, "RPBE": -0.03, "ωB97M-V": -0.32}], "agreement": {"margin": 0.03, "all methods but CCSD(T) on a cluster and RPBE": {"on_each_member's_sign": {"agree": 2, "disagree": 0}, "on_each_pair's_order": {"agree": 1, "disagree": 0}}, "all methods": {"on_each_member's_sign": {"agree": 1, "disagree": 0, "too_close_to_tell": 1}, "on_each_pair's_order": {"agree": 1, "disagree": 0}}, "HSE06-D3(BJ) against r²SCAN+rVV10": {"on_each_member's_sign": {"agree": 2, "disagree": 0}, "on_each_pair's_order": {"agree": 1, "disagree": 0}, "mean_difference": -0.12, "mean_absolute_difference_as_percent_of_the_mean_size": 28.2, "mean_absolute_difference_in_changes_between_members_as_percent_of_their_mean_size": 15.4}, "rev-vdW-DF2 against r²SCAN+rVV10": {"on_each_member's_sign": {"agree": 2, "disagree": 0}, "on_each_pair's_order": {"agree": 1, "disagree": 0}, "mean_difference": -0.025, "mean_absolute_difference_as_percent_of_the_mean_size": 5.9, "mean_absolute_difference_in_changes_between_members_as_percent_of_their_mean_size": 7.7}, "ωB97M-V against r²SCAN+rVV10": {"on_each_member's_sign": {"agree": 2, "disagree": 0}, "on_each_pair's_order": {"agree": 1, "disagree": 0}, "mean_difference": 0.045, "mean_absolute_difference_as_percent_of_the_mean_size": 10.6, "mean_absolute_difference_in_changes_between_members_as_percent_of_their_mean_size": 7.7}, "CCSD(T) on a cluster against r²SCAN+rVV10": {"on_each_member's_sign": {"agree": 2, "disagree": 0}, "on_each_pair's_order": {"agree": 1, "disagree": 0}, "mean_difference": 0.005, "mean_absolute_difference_as_percent_of_the_mean_size": 1.2, "mean_absolute_difference_in_changes_between_members_as_percent_of_their_mean_size": 7.7}, "RPBE against r²SCAN+rVV10": {"on_each_member's_sign": {"agree": 1, "disagree": 0, "too_close_to_tell": 1}, "on_each_pair's_order": {"agree": 1, "disagree": 0}, "mean_difference": 0.315, "mean_absolute_difference_as_percent_of_the_mean_size": 74.1, "mean_absolute_difference_in_changes_between_members_as_percent_of_their_mean_size": 23.1}}}]}